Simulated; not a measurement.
{"formula": "LaMgPt4Al2", "space_group": "R-3m", "property": "optical response and colour of a metal", "method": {"name": "r²SCAN", "program": "dft", "known_error": "In our tests on 21 metals, its reflectance near 633 nm missed the measured one by 4 percentage points in the median, but by 19 to 28 in copper, TiN and AuAl₂, and in an earlier test by 38 in VN."}, "notes": ["The spectrum is that of independent particles, without local fields or spin–orbit coupling. The free electrons' damping isn't calculated, but taken as 0.1 eV. The transitions between bands are smeared by 0.1 eV, and their lifetimes, which would smooth peaks and dips, are left out.", "A reflectance is a flat surface's at normal incidence, and the colour is that of its mirror reflection in daylight. They and ε are means over polarisations. The film is free-standing and has that mean ε, and the sunlight is AM1.5G. The sphere is far smaller than the wavelength, and a value for a range is a mean over photon energy.", "r²SCAN misplaces the f levels of La, so the transitions from or to them are unreliable.", "The lowest plasmon is taken as the first energy at which ε₁ rises through zero with an ε₂ under 2, or under 5 if that zero is sharp. The strongest peak of energy loss can lie far higher. Over 8 eV ε₁ often grazes zero, so the plasmon can be many eV wide, and another zero could have counted. Its energy hasn't been tested against measurement."], "values": {"unscreened_plasma_energy_of_free_electrons_eV": 4.84, "least_unscreened_plasma_energy_over_polarisations_eV": 3.65, "polarisation_of_plasmon_and_onset": "across c", "lowest_plasmon_eV": 15.25, "interband_onset_eV": null, "reflectance_percent": {"450 nm": 53, "550 nm": 68, "633 nm": 69, "650 nm": 70}, "permittivity_at_633_nm": {"ε1": -13, "ε2": 21}, "interband_ε2": {"0.5 eV": 51, "0.75 eV": 54, "1 eV": 55, "1.25 eV": 36, "1.5 eV": 34, "2 eV": 20, "3 eV": 7.8, "5 eV": 6.0}, "plasmonic_quality_−ε1/ε2_at_633_nm": 0.64, "colour_CIELAB": {"L*": 86, "a*": -2, "b*": 12, "C*": 12}, "sunlight_absorbed_by_an_opaque_piece_percent": 33, "daylight_through_a_10_nm_film_percent": 27, "width_of_hyperbolic_range_eV": 0.0, "absorption_of_a_small_sphere_in_water_um2_per_um3": {"400 to 700 nm": 23, "700 to 1350 nm": 3.5}, "mean_interband_ε2_from_800_to_2500_nm": 47}, "structure": {"cell": {"a": 4.29, "c": 26.902}, "sites": [["La", "3a", 0, 0, 0], ["Mg", "3b", 0, 0, 0.5], ["Pt", "6c", 0, 0, 0.1331], ["Pt", "6c", 0, 0, 0.4046], ["Al", "6c", 0, 0, 0.2354]], "relaxed_in": "r²SCAN", "starting_structure": "a calculated one from the Alexandria database"}, "ground_state": {"method": "r²SCAN", "program": "dft", "energy_above_hull_meV_per_atom": 34, "magnetic_order": "none"}, "notes_on_the_results": {"notes": ["The free electrons' plasma energy is 4.84 eV (5.3 across c and 3.6 along c). The plasmon is given for light polarised across c, where the crystal conducts best. That polarisation's ε₁ first rises through zero at 3.23 eV, but with an ε₂ of 8.0 that is too damped to count as a plasmon. The lowest zero that is sharp, or has little loss, is the plasmon at 15.25 eV.", "Up to 8 eV, the mean ε₂ of the transitions between bands has a local peak of 59 at 0.9 eV. For light polarised across c, the ε₂ of the transitions between bands is already over 1 at 0.3 eV, the lowest energy that is looked at, so no onset is given. A clear window, in which it stays under 1 just above the plasmon, is looked for only where the plasmon lies under 5 eV.", "At 633 nm, depending on the polarisation, it reflects 70% across c and 68% along c, a contrast of 2 points.", "The absorption of a small sphere of it in water has no strong, clear peak between 0.5 and 5 eV, but rises to 78 μm² per μm³ by 5 eV. The sphere's plasmon needs ε₁ near −3.5 and a small ε₂.", "From 6.61 eV to 7.73 eV, ε₁ is negative for one polarisation and positive for another, and that is the widest of several such stretches. But to count as hyperbolic it has to be larger in size than ε₂ in both, and no such range is 0.05 eV wide. Within that stretch it comes nearest at 7.12 eV, where ε is −0.37 + 4.6i across c and 1.1 + 4.8i along c."]}, "run_times": {"this_property": ["r²SCAN single point with independent-particle optics (8 atoms, 400 k-points, 126 bands, k·p interpolation between the k-points): 71 s on 4 vCPUs (AMD EPYC)."]}}